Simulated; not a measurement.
{"formula": "La3Y13", "space_group": "Amm2", "property": "magnetic ground state among collinear orders", "method": {"name": "r²SCAN", "program": "dft", "known_error": "On metals with no moment on V to Ni or in an f shell in our tests, it told rightly whether a magnet has a net moment or is an antiferromagnet in 4 of 7, gave moments to 7 of 18 that have no magnetic order, and made weak magnets' moments several times too large. Its competing phases and elements may have used any of our builds. Put on one zero, their energies agreed within 0.13 meV per atom in nine of ten, but about one magnetic run in fifty ended in another state."}, "notes": ["The moments are spins alone, and a site's is that within a sphere whose radius is about 0.4 of its atom's shortest bond.", "A label such as La1 counts that element's sites, in the structure's order."], "caution": "Some of these results are doubtful; see the notes after them.", "structure": {"cell": {"a": 7.381, "b": 11.731, "c": 12.793}, "sites": [["La", "2a", 0, 0, 0], ["La", "4c", 0.2523, 0, 0.2537], ["Y", "2a", 0, 0, 0.5043], ["Y", "2b", 0.5, 0, 0.5043], ["Y", "2b", 0.5, 0, 0.9993], ["Y", "4c", 0.2499, 0, 0.7502], ["Y", "4d", 0, 0.2482, 0.8356], ["Y", "4e", 0.5, 0.246, 0.8356], ["Y", "8f", 0.251, 0.2476, 0.5844]], "relaxed_in": "r²SCAN", "starting_structure": "a calculated one from the Alexandria database"}, "values": {"magnetic_order": "antiferromagnetic", "kind_of_order_is_decided_in_this_method": false, "net_moment_μB_per_formula_unit": 0.0, "site_moments_μB": {"La1": [0.22, -0.22], "La2": [0.28, -0.28], "Y1": [0.19, -0.19], "Y2": [0.21, -0.21], "Y3": [0.35, -0.35], "Y4": [0.26, -0.26], "Y7": [0.23, -0.23]}, "list_of_orders": [{"order": "the ground state's order (spins opposed in all of the Y1–Y7 pairs at 3.59 Å, none of the Y3–Y7 pairs at 3.65 Å, none of the Y3–Y4 pairs at 3.65 Å, all of the Y4–Y7 pairs at 5.16 Å and none at 5.19 Å)", "energy_meV_per_magnetic_atom": -6.6}, {"order": "parallel spins (0.4 μB on Y)", "energy_meV_per_magnetic_atom": -4.4}, {"order": "parallel spins (0.1 μB on La)", "energy_meV_per_magnetic_atom": -0.9}, {"order": "spins opposed in none of the Y1–Y7 pairs at 3.59 Å, all of the La2–Y5 pairs at 3.63 Å, none of the Y4–Y7 pairs at 5.16 Å and none at 5.19 Å (0.2 μB on only 2/3 of the La)", "energy_meV_per_magnetic_atom": 0}]}, "ground_state": {"method": "r²SCAN", "program": "dft", "energy_above_hull_meV_per_atom": 27}, "notes_on_the_results": {"notes": ["By their coarse meshes of k-points, the list's energies can be several meV off.", "The magnetic order is undecided, since the lowest states are too close to rank with confidence. One of them has a net moment of 10.2 μB per formula unit, and the values are for another. Spins are opposed in all of the Y2–Y7 pairs at 3.59 Å and in all of the Y1–Y7 pairs at 3.59 Å. DFT often gives a metal weak moments that the real one lacks, so this one's may not be real.", "This is the lowest state found from 58 collinear starts. The list's distances and energies, per magnetic atom, are from rougher runs with fewer k-points, on the structure relaxed from parallel spins. With the two compared states relaxed and with the full k-points, this state lies 0.7 meV per magnetic atom below parallel spins. The list leaves out further states, from −0.5 up. The atoms that count as magnetic here are all of the La and 69% of the Y."]}}